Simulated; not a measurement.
{"formula": "Ta3NbRu", "space_group": "C2/m", "property": "Mössbauer parameters", "of": {"nucleus": "99Ru"}, "method": {"name": "r²SCAN", "program": "dft", "known_error": "In our tests its isomer shifts missed 11 measured ones by 0.06 mm/s on average, of a range of 1.9."}, "notes": ["The parameters are for atoms at rest. Velocities are for the γ ray of 89.4 keV. The coupling is eQVzz, for the excited level's tabulated quadrupole moment Q of +231 mb (Stone, IAEA, INDC(NDS)-0833, 2021).", "The isomer shift is against Ru metal, from the density at the nucleus by a straight line that is fitted to the measured shifts of 11 sites. Four of those are complex ions, which we calculated in salts of our own choice. We haven't compared this nucleus's calculated couplings with measured ones.", "Spin–orbit coupling is left out, which can move the gradients at and beside Ta. In our tests it moved some heavy elements' by next to nothing, and Bi's in Bi₂Se₃ by over half."], "structure": {"cell": {"a": 9.764, "b": 4.565, "c": 7.911, "beta": 104.91}, "sites": [["Ta", "4i", 0.0565, 0, 0.3449], ["Ta", "4i", 0.2488, 0, 0.7558], ["Ta", "4i", 0.4408, 0, 0.1417], ["Nb", "4i", 0.3542, 0, 0.4526], ["Ru", "4i", 0.1555, 0, 0.0533]], "relaxed_in": "r²SCAN", "starting_structure": "a calculated one from the Alexandria database"}, "values": {"sites": {"Ru": {"isomer_shift_mm_per_s": 0.0, "quadrupole_coupling_mm_per_s": -0.33, "Vzz_1e21_V_per_m2": -4.25, "asymmetry": 0.01, "Vzz_axis": "at 58° to its shortest bond (to Ta)"}}}, "ground_state": {"method": "r²SCAN", "program": "dft", "energy_above_hull_meV_per_atom": 50, "magnetic_order": "none"}, "notes_on_the_results": {"notes": ["By Löwdin's projections, Ru's d orbitals hold 7.27 electrons, and dxy + dx²−y² − (dxz + dyz)/2 − dz² is −0.03, with z along the axis of Vzz. These counts move charge from anions to cations, so they compare only between sites with like neighbours, and to about 0.03 electron. A positive imbalance makes Vzz more positive, but uneven p orbitals, which aren't counted, often outweigh it."]}, "run_times": {"this_property": ["r²SCAN single point with electric field gradients, 2 runs (10 atoms): 21 s (1,152 k-points) and 36 s (2,592 k-points) on 16 vCPUs (AMD EPYC).", "r²SCAN single point (10 atoms, 576 k-points): 20 s on 16 vCPUs (AMD EPYC).", "Together these used 21 vCPU-minutes."]}}